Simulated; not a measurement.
{"formula": "GaVF6", "space_group": "R-3", "property": "phonon spectrum", "method": {"name": "harmonic phonons by finite displacements in r²SCAN+U", "program": "The DFT code for the forces and phonopy 4.13 for the interpolation, with our own scripts for the force constants and sums", "known_error": "In our tests of r²SCAN on magnetic insulators, mostly with a U, the highest optical frequency at Γ, without any longitudinal shift, was typically 1% from the measured one and at worst 35% (17 crystals), and the entropy, which lacks the spins' part, up to 22% too low (4)."}, "notes": ["The force constants are from frozen waves at 4 distinct wavevectors, on a superlattice that is at least 10 Å across.", "The LO–TO splitting is from Born charges and ε∞ found by perturbation theory with PBEsol+U, on the crystal as relaxed in PBEsol+U, with a U of 2.4 eV on V, so the longitudinal modes and the highest frequency are less sure than the rest.", "The optical frequencies at Γ are without the shift of the longitudinal modes.", "The sums over the modes are given whether or not the crystal survives to each temperature, and leave out anharmonicity, thermal expansion and the spins' part.", "An instability between the calculated wavevectors could be missed, as could a weak one to a uniform strain.", "The Debye temperature is that of a Debye spectrum with the same mean frequency, and can lie far from the usual one, which rests on the sound waves.", "The dispersion's lines are in the reciprocal axes of the conventional cell, and run from Γ up to the wave that doubles the primitive cell. A point with * is interpolated, which is least sure for the lowest branches, and can make a real mode imaginary. At ζ = 0 the longitudinal modes have their shift for that direction.", "Wavevectors q are in the reciprocal axes of the conventional cell.", "The remaining notes are on the crystal's structure and ground state.", "In our tests on five chlorides and bromides, the gap in r²SCAN with a U was up to 1.5 eV too narrow. We have tested no fluoride, whose gap may be several eV too narrow.", "r²SCAN+U can choose the wrong magnetic order, or give one to a crystal that really has none."], "caution": "The crystal's structure or ground state is in some doubt; see the notes after the results.", "structure": {"cell": {"a": 5.007, "c": 13.29}, "sites": [["Ga", "3a", 0, 0, 0], ["V", "3b", 0, 0, 0.5], ["F", "18f", 0.005, 0.3834, 0.7486]], "relaxed_in": "r²SCAN+U (U = 1 eV on V)", "starting_structure": "a calculated one from the Alexandria database"}, "values": {"has_imaginary_modes": false, "highest_frequency_cm-1": 677, "optical_frequencies_at_gamma_cm-1": [137, 137, 179, 179, 228, 232, 232, 245, 245, 291, 321, 321, 382, 382, 399, 401, 401, 529, 541, 541, 651], "highest_longitudinal_frequency_at_gamma_cm-1": 674, "frequencies_at_zone_boundary_cm-1": {"q = (0, 1/2, 1)": [78, 92, 133, 145, 175, 183, 192, 204, 206, 219, 250, 251, 267, 268, 325, 380, 411, 423, 455, 530, 541, 544, 576, 619], "q = (1/2, 0, 1/2)": [115, 121, 126, 140, 158, 164, 176, 213, 228, 245, 250, 273, 303, 320, 331, 351, 368, 391, 476, 476, 482, 483, 646, 669], "q = (0, 0, 3/2)": [121, 121, 125, 125, 165, 186, 211, 211, 231, 231, 247, 257, 320, 320, 340, 356, 356, 374, 479, 479, 480, 480, 649, 677]}, "dispersion_cm-1": {"(ζ, 0, 0)": {"ζ = 0": [0, 0, 0, 137, 137, 179, 188, 228, 232, 232, 245, 277, 291, 321, 321, 382, 382, 399, 401, 420, 529, 541, 651, 671], "ζ = 3/8*": [88, 95, 127, 142, 149, 177, 183, 202, 228, 238, 253, 276, 282, 311, 333, 358, 387, 397, 435, 466, 501, 526, 642, 662], "ζ = 3/4*": [76, 116, 133, 143, 158, 184, 189, 209, 227, 230, 247, 257, 298, 315, 334, 357, 372, 423, 434, 481, 482, 534, 636, 658], "ζ = 9/8*": [86, 98, 133, 140, 145, 192, 199, 204, 232, 236, 242, 267, 305, 317, 322, 363, 379, 393, 430, 468, 506, 523, 644, 667], "ζ = 3/2": [78, 92, 133, 145, 175, 183, 192, 204, 206, 219, 250, 251, 267, 268, 325, 380, 411, 423, 455, 530, 541, 544, 576, 619]}, "(ζ, ζ, 0)": {"ζ = 0": [0, 0, 0, 137, 137, 179, 188, 228, 232, 232, 245, 277, 291, 321, 321, 382, 382, 399, 401, 420, 529, 541, 651, 671], "ζ = 1/6*": [56, 95, 99, 141, 143, 181, 188, 213, 223, 237, 247, 280, 287, 317, 340, 354, 366, 413, 426, 444, 507, 538, 646, 664], "ζ = 1/4*": [82, 124, 130, 146, 150, 174, 183, 194, 216, 244, 258, 270, 285, 318, 331, 340, 379, 428, 441, 476, 479, 538, 636, 655], "ζ = 1/3*": [104, 122, 128, 153, 160, 170, 185, 191, 213, 247, 251, 252, 282, 301, 317, 358, 404, 434, 449, 471, 505, 539, 623, 640], "ζ = 1/2": [78, 92, 133, 145, 175, 183, 192, 204, 206, 219, 250, 251, 267, 268, 325, 380, 411, 423, 455, 530, 541, 544, 576, 619]}, "(0, 0, ζ)": {"ζ = 0": [0, 0, 0, 137, 137, 179, 179, 232, 232, 245, 245, 291, 293, 321, 321, 382, 382, 399, 401, 401, 541, 541, 651, 674], "ζ = 3/8*": [39, 39, 54, 139, 139, 181, 181, 226, 234, 245, 245, 288, 299, 321, 321, 376, 376, 397, 410, 410, 537, 537, 651, 675], "ζ = 3/4*": [74, 74, 103, 140, 140, 188, 188, 216, 234, 244, 244, 280, 314, 320, 320, 367, 367, 390, 429, 429, 524, 524, 650, 676], "ζ = 9/8*": [102, 102, 136, 136, 143, 201, 201, 201, 238, 238, 239, 267, 320, 320, 330, 359, 359, 380, 453, 453, 504, 504, 650, 677], "ζ = 3/2": [121, 121, 125, 125, 165, 186, 211, 211, 231, 231, 247, 257, 320, 320, 340, 356, 356, 374, 479, 479, 480, 480, 649, 677]}}, "density_of_states": {"bin_width_cm-1": 40, "percent_of_modes": [0, 2, 6, 11, 10, 12, 9, 7, 6, 6, 8, 4, 5, 5, 0, 4, 4]}, "mean_frequency_cm-1": 311, "mean_frequency_by_element_cm-1": {"Ga": 257, "V": 328, "F": 317}, "debye_temperature_of_the_mean_frequency_K": 597, "widest_gap_cm-1": 32, "branch_groups": [{"branches": 22, "range_cm-1": [0, 544], "kinetic_energy_percent": {"F": 74, "Ga": 13, "V": 13}}, {"branches": 2, "range_cm-1": [576, 677], "kinetic_energy_percent": {"F": 88}}], "zero_point_energy_meV_per_atom": 57.9, "vibrational_free_energy_meV_per_atom": {"50 K": 58, "100 K": 56, "200 K": 47, "298 K": 29, "600 K": -64, "1000 K": -243}, "vibrational_entropy_J_per_K_mol_atoms": {"50 K": 1.1, "100 K": 4.8, "200 K": 13.7, "298 K": 21.1, "600 K": 36.6, "1000 K": 48.9}, "isochoric_heat_capacity_J_per_K_mol_atoms": {"50 K": 2.7, "100 K": 8.7, "200 K": 16.7, "298 K": 20.3, "600 K": 23.6, "1000 K": 24.4}, "isochoric_specific_heat_at_298_K_J_per_g_K": 0.691, "mean_on_site_force_constant_N_per_m": {"Ga": 352, "V": 398, "F": 142}, "rms_displacement_along_one_axis_at_298_K_Å": {"Ga": 0.073, "V": 0.071, "F": 0.102}, "rms_displacement_along_one_axis_at_0_K_Å": {"Ga": 0.037, "V": 0.038, "F": 0.061}, "rms_displacement_by_axis_at_298_K_Å": {"Ga": {"c": 0.071, "perpendicular to c": 0.074}, "V": {"c": 0.07, "perpendicular to c": 0.072}, "F": {"c": 0.104, "perpendicular to c": 0.101}}}, "ground_state": {"method": "r²SCAN+U", "program": "dft", "energy_above_hull_meV_per_atom": 0, "magnetic_order": "ferromagnetic", "kind_of_order_is_decided_in_this_method": false}, "notes_on_the_results": {"notes": ["The zone's boundary is listed only where a wave doubles the cell. The softest mode there has 39% of its kinetic energy on F, 37% on Ga and 24% on V.", "The forces are those of its calculated ferromagnetic order at 0 K.", "The remaining notes are on the crystal's structure and ground state.", "The magnetic order is undecided, since the lowest states are too close to rank with confidence."]}, "run_times": {"this_property": ["r²SCAN+U single point (8 atoms, 6×6×6 k-mesh, spin-polarised): 14 s on 4 vCPUs (AMD EPYC).", "r²SCAN+U single point, 42 runs (spin-polarised): from 16 s (8 atoms, 6×6×6 k-mesh) to 39 s (16 atoms, 108 k-points) on 16 vCPUs (AMD EPYC), summing to 19 min.", "PBEsol+U single point, 5 runs (8 atoms, spin-polarised): from 6 s (98 k-points) to 14 s (432 k-points) on 4 vCPUs (AMD EPYC), summing to 39 s.", "PBEsol+U search for the lowest filling of the orbitals, 2 runs (8 atoms, 3×3×3 k-mesh, spin-polarised, light settings): 3 to 11 s each on 4 vCPUs (AMD EPYC).", "PBEsol+U relaxation (8 atoms, 98 k-points, spin-polarised, 7 steps): 14 s on 4 vCPUs (AMD EPYC).", "PBEsol+U single point with band energies, 2 runs (8 atoms, 432 k-points, spin-polarised): 10 s (bands at 11 k-points) and 14 s (bands at 91 k-points) on 4 vCPUs (AMD EPYC).", "PBEsol+U DFPT permittivity and Born charges with their ground state (8 atoms, 162 k-points, further k-points of its own for the field's response, spin-polarised): 13 s on 16 vCPUs (AMD EPYC).", "phonopy, phonon spectrum and thermal properties from given force constants (8 atoms): 4 s on 4 vCPUs (AMD EPYC).", "phonopy, phonon density of states from given force constants (8 atoms): 2 s on 4 vCPUs (AMD EPYC).", "phonopy, phonon dispersion from given force constants (8 atoms): 2 s on 4 vCPUs (AMD EPYC).", "Together these used 5.1 vCPU-hours."]}}